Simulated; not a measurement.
{"formula": "Y3Ge6N11", "space_group": "P4bm", "property": "phonon spectrum", "method": {"name": "harmonic phonons by finite displacements in r²SCAN", "program": "Our DFT code for the forces and phonopy 4.13 for the interpolation, with our own scripts for the force constants and sums", "known_error": "In our tests of r²SCAN, 11 of 136 crystals with a measured structure had an imaginary mode, and in 7 crystals whose lowest mode was at 20i to 73i cm⁻¹, VASP's lay within 9 cm⁻¹ of it."}, "notes": ["The force constants are from frozen waves at 6 distinct wavevectors, on a superlattice that is at least 10 Å across.", "The LO–TO splitting is from Born charges and ε∞ found by perturbation theory in our DFT code with r²SCAN.", "The optical frequencies at Γ are without the shift of the longitudinal modes.", "The zone's boundary is listed only where a wave doubles the cell.", "The dispersion's lines are in the reciprocal axes of the conventional cell, and run from Γ up to the wave that doubles the primitive cell. A point with * is interpolated, which is least sure for the lowest branches, and can make a real mode imaginary. At ζ = 0 the longitudinal modes have their shift for that direction. Only the lowest and the highest modes are listed, and … stands for the rest.", "A negative frequency is an imaginary one.", "The remaining notes are on the crystal's structure and ground state.", "The gap in r²SCAN is typically 20 to 30% too narrow, by our tests."], "caution": "Some of these results are doubtful; see the notes after them.", "structure": {"cell": {"a": 10.261, "c": 5.107}, "sites": [["Y", "2a", 0, 0, 0], ["Y", "4c", 0.1824, 0.6824, 0.0075], ["Ge", "4c", 0.379, 0.879, 0.0792], ["Ge", "8d", 0.0799, 0.2071, 0.5624], ["N", "2b", 0.5, 0, 0.1345], ["N", "4c", 0.3506, 0.8506, 0.726], ["N", "8d", 0.0795, 0.8165, 0.7082], ["N", "8d", 0.0857, 0.2123, 0.2026]], "relaxed_in": "r²SCAN", "starting_structure": "a calculated one from the Materials Project"}, "values": {"has_imaginary_modes": true, "most_imaginary_frequency_cm-1": -153, "most_imaginary_at": "A", "highest_frequency_cm-1": 1046, "optical_frequencies_at_gamma_cm-1": [-150, -150, 66, 70, 70, 77, 78, 94, 99, 99, 117, 117, 130, 130, 132, 132, 146, 148, 148, 153, 158, 158, 169, 169, 169, 170, 174, 177, 177, 189, 190, 197, 197, 218, 222, 222, 222, 227, 232, 245, 249, 249, 257, 259, 264, 266, 266, 279, 279, 292, 292, 297, 304, 304, 304, 319, 322, 322, 323, 330, 330, 350, 355, 355, 368, 368, 372, 373, 391, 417, 421, 421, 428, 441, 444, 554, 566, 566, 566, 584, 589, 589, 601, 601, 602, 609, 609, 622, 631, 635, 639, 728, 742, 742, 746, 750, 750, 754, 781, 787, 794, 794, 815, 816, 816, 820, 826, 847, 859, 890, 890, 901, 901, 918, 920, 1030, 1030], "highest_longitudinal_frequency_at_gamma_cm-1": 1046, "frequencies_at_zone_boundary_cm-1": {"A": [-153, -153, 48, 48, 83, 83, 88, 88, 95, 95, 112, 112, 136, 136, 137, 137, 137, 137, 140, 140, 153, 153, 156, 156, 157, 157, 167, 167, 176, 176, 184, 184, 195, 195, 200, 200, 210, 210, 212, 212, 217, 217, 223, 223, 233, 233, 250, 250, 257, 257, 268, 268, 278, 278, 290, 290, 294, 294, 314, 314, 323, 323, 327, 327, 353, 353, 370, 370, 382, 382, 406, 406, 408, 408, 430, 430, 452, 452, 540, 540, 571, 571, 585, 585, 598, 598, 608, 608, 614, 614, 656, 656, 675, 675, 732, 732, 738, 738, 761, 761, 770, 770, 792, 792, 803, 803, 834, 834, 837, 837, 851, 851, 888, 888, 892, 892, 906, 906, 1020, 1020], "R": [-152, -152, 54, 54, 84, 84, 87, 87, 93, 93, 112, 112, 119, 119, 131, 131, 141, 141, 146, 146, 151, 151, 160, 160, 165, 165, 166, 166, 173, 173, 184, 184, 190, 190, 197, 197, 203, 203, 214, 214, 222, 222, 228, 228, 233, 233, 254, 254, 257, 257, 260, 260, 276, 276, 289, 289, 304, 304, 314, 314, 324, 324, 327, 327, 359, 359, 368, 368, 390, 390, 395, 395, 398, 398, 431, 431, 454, 454, 551, 551, 557, 557, 582, 582, 599, 599, 606, 606, 631, 631, 641, 641, 679, 679, 729, 729, 745, 745, 754, 754, 775, 775, 788, 788, 806, 806, 829, 829, 837, 837, 854, 854, 890, 890, 890, 890, 907, 907, 1020, 1020], "Z": [-152, -152, 46, 62, 62, 80, 88, 98, 98, 101, 101, 101, 116, 117, 132, 137, 137, 137, 147, 147, 150, 150, 152, 156, 159, 162, 171, 172, 172, 178, 183, 183, 188, 197, 201, 202, 202, 204, 204, 224, 225, 225, 226, 227, 235, 239, 246, 246, 252, 268, 270, 270, 272, 278, 280, 295, 296, 302, 302, 322, 322, 327, 327, 330, 357, 357, 374, 381, 385, 395, 395, 396, 398, 398, 413, 423, 446, 475, 545, 545, 560, 567, 578, 580, 580, 610, 611, 621, 624, 624, 648, 648, 658, 692, 724, 738, 738, 745, 758, 758, 758, 782, 793, 793, 801, 816, 816, 820, 831, 845, 853, 865, 884, 884, 894, 894, 905, 908, 1019, 1019], "X": [-145, -145, 47, 47, 53, 53, 61, 61, 88, 88, 98, 98, 106, 106, 118, 118, 131, 131, 142, 142, 147, 147, 152, 152, 164, 164, 170, 170, 175, 175, 184, 184, 193, 193, 201, 201, 211, 211, 226, 226, 232, 232, 236, 236, 258, 258, 259, 259, 272, 272, 281, 281, 287, 287, 304, 304, 313, 313, 314, 314, 330, 330, 334, 334, 350, 350, 362, 362, 372, 372, 397, 397, 413, 413, 439, 439, 440, 440, 560, 560, 571, 571, 580, 580, 599, 599, 602, 602, 617, 617, 631, 631, 636, 636, 734, 734, 748, 748, 751, 751, 771, 771, 792, 792, 810, 810, 822, 822, 835, 835, 847, 847, 896, 896, 905, 905, 918, 918, 1038, 1038], "M": [-144, -144, 57, 57, 59, 59, 72, 72, 75, 75, 82, 82, 108, 108, 108, 108, 133, 133, 146, 146, 149, 149, 161, 161, 162, 162, 164, 164, 175, 175, 187, 187, 188, 188, 204, 204, 214, 214, 227, 227, 234, 234, 238, 238, 244, 244, 258, 258, 278, 278, 285, 285, 288, 288, 307, 307, 312, 312, 323, 323, 323, 323, 329, 329, 343, 343, 361, 361, 364, 364, 402, 402, 411, 411, 439, 439, 447, 447, 561, 561, 570, 570, 586, 586, 588, 588, 608, 608, 614, 614, 632, 632, 635, 635, 741, 741, 743, 743, 753, 753, 766, 766, 795, 795, 808, 808, 828, 828, 829, 829, 845, 845, 900, 900, 908, 908, 914, 914, 1037, 1037]}, "dispersion_cm-1": {"(ζ, 0, 0)": {"ζ = 0": [-150, -139, 0, 0, 0, 66, 70, 70, 77, 78, 94, 99, 99, 117, 130, 130, 130, "…", 908, 917, 920, 1030, 1046], "ζ = 1/4*": [-148, -141, 28, 33, 36, 60, 67, 73, 75, 82, 92, 101, 102, 112, 122, "…", 907, 917, 919, 1033, 1044], "ζ = 1/2": [-145, -145, 47, 47, 53, 53, 61, 61, 88, 88, 98, 98, 106, 106, 118, 118, 131, 131, 142, 142, 147, 147, 152, 152, 164, 164, 170, 170, 175, 175, "…", 847, 847, 896, 896, 905, 905, 918, 918, 1038, 1038]}, "(ζ, ζ, 0)": {"ζ = 0": [-150, -139, 0, 0, 0, 66, 70, 70, 77, 78, 94, 99, 99, 117, 130, 130, 130, "…", 908, 917, 920, 1030, 1046], "ζ = 1/4*": [-148, -140, 27, 39, 55, 60, 70, 71, 78, 79, 93, 96, 104, 108, 112, "…", 908, 916, 918, 1034, 1042], "ζ = 1/2": [-144, -144, 57, 57, 59, 59, 72, 72, 75, 75, 82, 82, 108, 108, 108, 108, 133, 133, 146, 146, 149, 149, 161, 161, 162, 162, 165, 165, 175, 175, "…", 845, 845, 900, 900, 908, 908, 914, 914, 1037, 1037]}, "(0, 0, ζ)": {"ζ = 0": [-150, -150, 0, 0, 0, 66, 70, 70, 77, 78, 94, 99, 99, 117, 117, 130, 132, 133, 135, 146, 148, 148, "…", 890, 890, 901, 901, 917, 920, 1030, 1030], "ζ = 1/4*": [-151, -151, 49, 49, 60, 78, 82, 82, 83, 89, 102, 102, 116, 129, 129, 133, 134, 134, 142, 146, 146, "…", 887, 887, 898, 898, 913, 913, 1025, 1025], "ζ = 1/2": [-152, -152, 46, 62, 62, 80, 88, 98, 98, 101, 101, 101, 116, 117, 132, 137, 137, 137, 147, 147, 150, 150, "…", 884, 884, 894, 894, 905, 907, 1019, 1019]}}, "density_of_states": {"bin_width_cm-1": 100, "percent_of_modes": [7, 21, 17, 13, 5, 6, 7, 8, 9, 2, 2], "percent_imaginary": 1.7}, "mean_frequency_cm-1": null, "zero_point_energy_meV_per_atom": null, "vibrational_entropy_J_per_K_mol_atoms": null, "isochoric_heat_capacity_J_per_K_mol_atoms": null}, "ground_state": {"method": "r²SCAN", "program": "our DFT code", "energy_above_hull_meV_per_atom": 34, "magnetic_order": "none"}, "notes_on_the_results": {"notes": ["There are imaginary modes at 6 of the 6 wavevectors that were calculated. The lowest calculated mode is 153i cm⁻¹ at A. It has 90% of its kinetic energy on N, and moves the atoms mostly perpendicular to c. N moves furthest. So the crystal would distort at 0 K, unless zero-point motion prevents it. Heat can make such a structure stable, which harmonic phonons can't show.", "The sums over the modes don't count as values, since they need every mode to be real. With every imaginary mode, which is 1.7% of all, taken as a real one of the same size, the sums over the zone give a mean frequency of 411 cm⁻¹, a zero-point energy of 76.5 meV per atom, and at 298 K an entropy of 18.7 and a heat capacity of 17.8 J/(K·mol of atoms). The lowest gap in the spectrum runs from 475 to 540 cm⁻¹."]}, "run_times": {"this_property": ["Our DFT code, r²SCAN single point (40 atoms, 32 k-points): 47 s on 4 vCPUs (AMD EPYC).", "Our DFT code, r²SCAN single point, 145 runs: from 11 s (40 atoms, 32 k-points) to 58 s (80 atoms, 16 k-points) on 16 vCPUs (AMD EPYC), summing to 87 min.", "Our DFT code, r²SCAN DFPT permittivity and Born charges with their ground state (40 atoms, 24 k-points, further k-points of its own for the field's response): 5 s on one H100 GPU.", "phonopy, phonon spectrum and thermal properties from given force constants (40 atoms): 7 s on 4 vCPUs (AMD EPYC).", "phonopy, phonon density of states from given force constants (40 atoms): 3 s on 4 vCPUs (AMD EPYC).", "phonopy, phonon dispersion from given force constants (40 atoms): 2 s on 4 vCPUs (AMD EPYC).", "Together these used 23 vCPU-hours and 5 s of an H100."]}}